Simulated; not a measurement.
{"material": "amorphous Ge₂₂Sb₁₂Se₆₆", "family": "selector and phase-change alloys", "design": {"base": "Se", "second": "Sb", "second_percent": 12, "third": "Ge", "third_percent": 22, "fourth": null, "fourth_percent": 0}, "nominal_atomic_percent": {"Ge": 22.0, "Sb": 12.0, "Se": 66.0}, "method": "One cell of this glass, which learned potentials quenched from the melt and DFT then relaxed. One cell's values scatter about the glass's. The melts were cooled under a load, which was chosen to bring six trial glasses near their measured densities. So fast a quench leaves more disorder than a real glass has, and the composition may really crystallise or unmix. VASP then calculated the cells in r²SCAN+rVV10 at one k-point, without spin. A cell counts as relaxed if no force is over 0.15 eV/Å. A learned potential proposes how the ions follow a strain or a field, and directions in which it slides are pinned. That can leave one cell's modulus a fifth too high. The moduli are Voigt's averages, an upper bound. Neighbours are counted within 0.4 Å of the sum of their covalent radii but not across four-membered rings, and their means are over the atoms. The mean bond length averages each kind of bond's median. The formation energy is from the elements' crystals and molecules, whose runs had their own cutoff and k-meshes, with no correction. The electrons' responses are plain r²SCAN's. The spectrum is of independent electrons on a finer mesh, with the empty bands raised by HSE06's shift. Tauc's line is fitted where α is 100,000 to 400,000 per cm. The index is at 1550 nm, from that spectrum alone. The index leaves out the defects' absorption, below the Tauc gap or under 0.25 eV in r²SCAN. A nearly gapless cell's index can be a fifth from the others'.", "check_against_measurements": {"summary": "Against measurements on chalcogenide films and glasses, this method's mean error, and its root-mean-square error in a change, were: density 3% low and 4% (32 cases, and 1 with no value); Young's modulus 14% low and 20% (32 cases); index 7% high and 11% (18 cases); dielectric constant κ 4% high and 24% (8 cases, and 2 with no value); Tauc gap 22% low and 29% (27 cases). Over amorphous materials of all sorts, they were 1% high and 2% for 50 bond lengths, and 1% high and 13% for 53 coordination numbers. Between like materials the Tauc gap did no better than predicting no change. There were too few cases to judge dielectric constant κ. No formation energy or thermal conductivity was compared.", "properties": {"density": {"bar": "met", "least_change_taken_as_resolved": "10%"}, "Young's modulus": {"bar": "missed, with an error in a change of 20%, against a bar of 13% and 44% for predicting no change", "least_change_taken_as_resolved": "22%"}, "refractive index": {"bar": "missed, with an error in a change of 11%, against a bar of 3.5% and 22% for predicting no change", "least_change_taken_as_resolved": "13%"}, "mean bond length": {"bar": "missed, with an error in a change of 2.7% among films, against a bar of 2% and 22% for predicting no change", "least_change_taken_as_resolved": "4%"}, "mean coordination number": {"bar": "missed, with an error in a change of 13% (15% among films), against a bar of 10% and 69% for predicting no change", "least_change_taken_as_resolved": "17%"}}, "failed": {"Tauc gap, between like materials": "an error in a change of 29%, against a bar of 9% and 24% for predicting no change"}}, "atoms_in_the_cell": {"Ge": 22, "Sb": 12, "Se": 66}, "density_g_per_cm3": 4.554, "youngs_modulus_gpa": 17.483, "mean_coordination": 2.56, "mean_bond_length_angstrom": 2.45, "formation_energy_ev_per_atom": -0.206, "bulk_modulus_gpa": 14.898, "shear_modulus_gpa": 6.702, "failures": [], "structure_from_the_learned_potential": {"cubic_cell_side_angstrom": 14.45, "positions_angstrom": {"Ge": [[14.071, 14.139, 13.546], [4.881, 0.066, 10.012], [0.568, 0.112, 6.05], [9.189, 12.581, 13.872], [6.01, 8.28, 0.155], [11.938, 4.437, 9.095], [1.201, 9.381, 1.397], [2.735, 9.21, 13.206], [10.77, 9.999, 5.698], [4.518, 4.704, 6.465], [12.823, 12.148, 7.694], [6.887, 0.302, 1.464], [4.522, 11.628, 8.057], [0.375, 5.797, 7.111], [10.946, 6.965, 11.364], [9.671, 9.063, 14.024], [1.844, 2.373, 0.349], [9.471, 4.998, 4.288], [8.001, 11.013, 7.819], [8.233, 13.371, 11.008], [14.216, 0.521, 2.585], [9.886, 7.68, 2.925]], "Sb": [[13.538, 3.737, 13.01], [3.648, 7.107, 8.753], [11.952, 12.03, 10.927], [5.29, 2.306, 13.868], [9.132, 3.223, 11.562], [13.799, 10.801, 3.739], [6.42, 6.67, 11.38], [1.225, 0.321, 9.994], [6.789, 2.217, 4.736], [5.974, 9.67, 5.202], [10.222, 2.354, 6.089], [0.594, 7.002, 11.104]], "Se": [[10.551, 2.56, 9.411], [5.421, 13.795, 7.805], [9.973, 14.291, 12.394], [3.374, 1.834, 10.279], [13.318, 9.44, 1.548], [9.684, 9.964, 3.563], [12.824, 13.758, 1.107], [8.795, 4.504, 6.498], [0.656, 1.644, 7.839], [4.897, 2.398, 6.594], [12.882, 8.103, 12.112], [5.877, 6.274, 7.609], [7.122, 4.323, 10.437], [10.728, 7.31, 0.721], [7.465, 11.686, 12.484], [1.762, 13.725, 2.932], [11.077, 12.335, 6.055], [2.318, 11.067, 0.156], [0.151, 7.654, 8.542], [4.028, 12.647, 11.282], [0.535, 12.252, 6.659], [3.659, 10.487, 6.219], [10.98, 11.047, 14.214], [7.47, 2.525, 0.83], [2.521, 0.497, 4.785], [13.156, 1.326, 12.066], [6.915, 0.894, 10.858], [14.227, 12.157, 12.279], [1.733, 9.752, 3.675], [8.266, 0.71, 6.247], [1.855, 7.448, 0.103], [0.674, 6.526, 4.873], [10.515, 5.054, 12.725], [1.678, 3.933, 13.035], [9.344, 9.08, 7.403], [4.588, 8.484, 2.079], [2.494, 4.787, 7.927], [12.951, 4.307, 6.937], [9.247, 12.753, 8.927], [4.185, 5.653, 4.332], [10.014, 2.841, 3.473], [11.367, 6.407, 4.242], [2.012, 4.825, 3.987], [2.568, 12.203, 9.48], [12.801, 10.303, 9.127], [7.257, 11.872, 5.722], [7.776, 9.731, 0.81], [3.94, 5.888, 11.017], [14.437, 2.763, 1.778], [13.139, 0.719, 4.69], [5.347, 10.579, 2.859], [9.265, 8.626, 11.706], [5.047, 9.3, 12.678], [6.176, 10.227, 9.157], [12.965, 9.11, 5.611], [7.881, 6.394, 3.211], [5.749, 0.129, 3.533], [1.911, 0.155, 13.915], [10.774, 6.495, 9.073], [13.898, 4.286, 10.436], [8.746, 13.286, 1.638], [6.582, 6.083, 13.933], [1.737, 9.379, 11.095], [5.33, 14.17, 14.238], [12.58, 13.955, 9.211], [3.803, 2.876, 1.503]]}}, "structure_relaxed_by_dft": {"cubic_cell_side_angstrom": 14.448, "positions_angstrom": {"Ge": [[13.803, 14.347, 13.686], [4.787, 14.26, 9.849], [0.621, 0.273, 6.13], [9.056, 12.53, 13.841], [6.006, 8.145, 0.125], [11.982, 4.487, 9.06], [1.239, 9.553, 1.417], [2.748, 9.254, 13.176], [10.911, 10.011, 5.678], [4.598, 4.556, 6.525], [12.891, 12.229, 7.739], [6.751, 0.297, 1.42], [4.32, 11.019, 8.562], [0.433, 5.866, 7.034], [10.961, 6.986, 11.362], [9.662, 9.039, 14.002], [1.757, 2.536, 0.345], [9.565, 5.016, 4.257], [8.046, 10.787, 7.84], [8.188, 13.224, 10.89], [14.196, 0.761, 2.655], [10.038, 7.732, 2.878]], "Sb": [[13.473, 3.967, 13.004], [3.725, 7.175, 8.627], [11.868, 12.04, 10.951], [5.22, 2.314, 13.751], [9.106, 3.131, 11.47], [13.863, 10.976, 3.803], [6.414, 6.559, 11.318], [1.198, 0.701, 10.201], [6.773, 2.149, 4.729], [6.162, 9.331, 5.208], [10.245, 2.276, 6.035], [0.673, 7.107, 11.022]], "Se": [[10.567, 2.611, 9.303], [5.32, 13.214, 7.809], [9.888, 14.199, 12.323], [3.573, 1.834, 10.085], [13.365, 9.66, 1.573], [9.922, 10.03, 3.488], [12.74, 13.904, 1.343], [8.87, 4.475, 6.454], [0.43, 1.77, 7.911], [5.064, 2.271, 6.743], [12.928, 8.072, 12.122], [5.944, 6.197, 7.572], [6.96, 4.127, 10.504], [10.879, 7.353, 0.667], [7.387, 11.589, 12.426], [1.811, 14.046, 2.916], [11.15, 12.356, 6.064], [2.46, 11.138, 0.116], [0.371, 7.762, 8.451], [3.604, 12.754, 11.324], [0.587, 12.388, 6.653], [3.926, 9.764, 6.432], [10.887, 11.075, 14.269], [7.379, 2.503, 0.766], [2.576, 0.674, 4.856], [12.655, 1.559, 12.433], [6.834, 0.693, 10.742], [14.032, 12.356, 12.459], [1.829, 9.999, 3.676], [8.304, 0.612, 6.14], [1.772, 7.572, 0.106], [0.828, 6.534, 4.78], [10.437, 5.024, 12.652], [1.645, 3.923, 12.889], [9.518, 8.964, 7.29], [4.614, 8.254, 2.06], [2.517, 4.815, 7.884], [12.955, 4.471, 6.856], [9.285, 12.596, 8.863], [4.3, 5.4, 4.342], [10.099, 2.864, 3.427], [11.462, 6.447, 4.256], [2.071, 4.689, 4.048], [2.018, 12.741, 9.545], [12.901, 10.365, 9.146], [7.262, 11.626, 5.76], [7.757, 9.6, 0.838], [3.937, 5.873, 10.941], [14.343, 3.001, 1.761], [13.207, 0.988, 4.782], [5.346, 10.32, 2.916], [9.284, 8.655, 11.679], [5.067, 9.201, 12.643], [6.48, 9.833, 9.292], [13.12, 9.167, 5.591], [8.026, 6.443, 3.127], [5.687, 0.093, 3.538], [1.677, 0.293, 13.983], [10.862, 6.562, 9.058], [13.933, 4.31, 10.395], [8.568, 13.236, 1.597], [6.568, 5.96, 13.876], [1.663, 9.552, 11.108], [5.198, 14.179, 14.192], [12.536, 13.996, 9.277], [3.787, 2.988, 1.411]]}}, "run_times": ["melt and quench on a learned NEP in LAMMPS, and an anneal on PET-MAD-S 1.6, 6 runs (100 atoms): 985 to 1,060 s each on 4 vCPUs (AMD EPYC).", "r²SCAN+rVV10 relaxation in VASP, 6 runs (100 atoms): 434 to 965 s each on 16 vCPUs (AMD EPYC).", "r²SCAN response to a field in VASP, 3 runs (100 atoms): 1,310 to 2,945 s each on 16 vCPUs (AMD EPYC, Intel Xeon).", "r²SCAN+rVV10 force constants in VASP, 3 runs (100 atoms): 509 to 979 s each on 16 vCPUs (AMD EPYC).", "r²SCAN+rVV10 elastic constants in VASP, 5 runs (100 atoms): 884 to 2,515 s each on 16 vCPUs (AMD EPYC, Intel Xeon).", "HSE06 levels in VASP, 4 runs (100 atoms): 194 to 315 s each on 16 vCPUs (AMD EPYC).", "r²SCAN optical spectrum in VASP, 4 runs (100 atoms): 426 to 662 s each on 16 vCPUs (AMD EPYC, Intel Xeon).", "r²SCAN+rVV10 elastic constants in VASP, with no result: 1,836 s on 16 vCPUs (AMD EPYC).", "r²SCAN response to a field in VASP, with no result: 8,294 s on 16 vCPUs (AMD EPYC)."]}